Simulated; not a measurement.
{"step": "SiF2* → SiF* + F*", "face": "Mo(321)", "about": "Part of a network of reactions for the thermal atomic layer deposition of Mo on itself. The slab was cut from the crystal at rev-vdW-DF2's lattice (a = 3.149 Å), and is 8.2 Å thick, with its lowest 45% of atoms held. It has narrow (110) terraces, between close-packed steps. In rev-vdW-DF2's tests of this slab with Cl, CO and an adatom, a finer k-mesh than the energies' moved an energy of adsorption by up to 0.02 eV (0.9%), a wider cell (where the site was the same) by 0.010 eV (0.5%), and more held layers by 0.007 eV (0.4%), where the percentages are of those energies' mean size.", "method": "Plane-wave PAW DFT in our DFT code. rev-vdW-DF2 made the structures and vibrations, from starts that learned potentials proposed, and r²SCAN+rVV10, optB88-vdW and RPBE are single points on those structures. optB88-vdW is close kin to rev-vdW-DF2, so their agreement shows little, and RPBE has no dispersion, so it binds large fragments too weakly. A star marks what is adsorbed. Each fragment is alone in its cell on a clean face, where a film that grows is crowded and rough. Energies are electronic, with no zero-point energy unless they say so. The slab is Mo66, with its lowest 30 atoms held, in a cell of 1.11 nm² by 25 Å, with a dipole correction. Its k-mesh is 2×2 shifted for structures and 3×3 for energies, which are extrapolated from a Gaussian smearing of 0.2 eV. Each energy had a search for lower electronic states. rev-vdW-DF2's also tested for a magnet, and the other methods have spin only where it found one. Wavenumbers are with the slab held still, so by the reduced mass the stretch of a bond to one of its atoms is too low, by up to about half where that atom is much the lighter. Reactants and products are each at their lowest found, and apart, from runs that aren't among those timed here. Free molecules and solids were relaxed in rev-vdW-DF2 too, in cells and meshes of their own, and each method has one cutoff for them and the slab. Atoms count as bonded within 1.22 times the sum of their covalent radii plus 0.1 Å, and hollows of different stacking aren't told apart.", "search": "The learned potential PET-MAD began 18 scans and 40 guesses with the bonds half made, and refined the lowest, which it also tried at 24 other places. Another learned potential climbed from 32 copies of the lowest tops. DFT tried 4 of the lowest paths, and a lower one may exist. Moves between sites and conformers are taken to be faster than the step. One calculator jumped between all these structures, which is the likely cause of any warning on its trajectory's energy.", "known_errors": ["Against 15 barriers of small molecules on Ru, Rh, Ir and NiAl, derived from measurements (three are those of functionals that match molecular beams, one of them RPBE), the mean absolute error was 0.41 eV (46% of the mean size) in rev-vdW-DF2, 0.50 (55%) in r²SCAN+rVV10, 0.35 (39%) in optB88-vdW and 0.16 (18%) in RPBE. On average rev-vdW-DF2 put the 7 from the gas 0.56 eV (77%) too low, the 5 splittings on the surface 0.29 eV (31%) too low and the 3 recombinations 0.28 eV (22%) too high. In rev-vdW-DF2, 29 differences between them of over 0.2 eV (0.87 on average) were 58% off, and 86% had the right sign. So rev-vdW-DF2 missed our pass mark (0.2 eV and 25%, with differences under 50% off and 85% right in sign). RPBE met it. Trends between faces are barely tested. No measured case had a halogen, a precursor or a large ligand, or was on Mo or a silicide.", "A random 162 steps were searched again on PET-MAD alone, about three times as hard and from another seed. In rev-vdW-DF2 its top was over 0.1 eV lower (about 14% of a typical barrier) in 24, and that much higher in 11. Only 10 of the lower ones were converged saddles that lead to the products, and those were at most 0.5 eV lower.", "As a test of the program alone, VASP made r²SCAN+rVV10 single points on the same structures for 1099 steps of smaller fragments without spin. Its barriers differed from our DFT code's by a mean 0.004 eV (0.6% of their mean size), and by at most 0.03."], "outcome": "The top is a saddle that was converged on DFT's forces, with a negative curvature along its mode. DFT relaxations from its two sides gave the structures before and after it. Those could stop at 0.05 eV/Å, so either may be a shelf and no true minimum.", "top_above_the_reactants_eV": {"rev-vdW-DF2": 0.17, "r²SCAN+rVV10": 0.21, "optB88-vdW": 0.19, "RPBE": 0.13, "range": "0.08 eV, 46% of their mean size (0.04 eV without RPBE)"}, "top_above_the_free_molecule_eV": {"rev-vdW-DF2": -2.79, "r²SCAN+rVV10": -3.32, "optB88-vdW": -2.68, "RPBE": -2.26, "range": "1.06 eV, 38% of their mean size (0.64 eV without RPBE)", "signs": "agree"}, "reaction_energy_eV": {"rev-vdW-DF2": -0.86, "r²SCAN+rVV10": -0.94, "optB88-vdW": -0.84, "RPBE": -0.95, "range": "0.11 eV, 12% of their mean size (0.10 eV without RPBE)", "signs": "agree"}, "rates": {"about": "By transition-state theory, at kT/h over the highest in free energy of the top and the two sides, with no tunnelling, diffusion or count of equivalent paths. Where two fragments meet, a constant is per site, and is to be multiplied by both coverages. The adsorbate's atoms vibrate harmonically on a rigid slab, with imaginary modes and those under 50 cm⁻¹ raised to that, which understates the entropy of what is loosely bound.", "°C": [200, 300, 400], "forward": {"rev-vdW-DF2_zero_point_change_to_the_top_eV": -0.02, "rev-vdW-DF2_prefactor_over_the_top_at_300_°C_per_s": "6.9e+12", "log10_rate_constant_per_s": {"rev-vdW-DF2": [11.2, 11.5, 11.7], "r²SCAN+rVV10": [10.8, 11.2, 11.5], "optB88-vdW": [11.0, 11.3, 11.6], "RPBE": [11.6, 11.9, 12.0], "range": [0.8, 0.7, 0.5], "range_without_RPBE": [0.4, 0.3, 0.2]}}, "backward": {"rev-vdW-DF2_zero_point_change_to_the_top_eV": -0.01, "rev-vdW-DF2_prefactor_over_the_top_at_300_°C_per_s": "4.8e+12", "log10_rate_constant_per_s": {"rev-vdW-DF2": [1.7, 3.6, 5.0], "r²SCAN+rVV10": [0.6, 2.7, 4.2], "optB88-vdW": [1.7, 3.7, 5.0], "RPBE": [1.3, 3.3, 4.7], "range": [1.1, 1.0, 0.8], "range_without_RPBE": [1.1, 1.0, 0.8]}}, "from_the_gas": {"about": "Of an ideal gas that is trapped at every collision, and then either leaves or takes this step, on 15 sites a nm².", "collisions_per_site_and_s_at_10_Pa": [9900.0, 9000.0, 8300.0], "log10_chance_per_collision": {"rev-vdW-DF2": [0.0, 0.0, 0.0], "r²SCAN+rVV10": [0.0, 0.0, 0.0], "optB88-vdW": [0.0, 0.0, 0.0], "RPBE": [0.0, 0.0, 0.0], "range": [0.0, 0.0, 0.0], "range_without_RPBE": [0.0, 0.0, 0.0]}}}, "in_rev-vdW-DF2": {"apart": {"SiF2*": "Si to 5 Mo; F to 1 Mo", "F*": "F to 2 Mo", "SiF*": "Si to 6 Mo"}, "along_the_path": {"before": {"eV_against_the_top_on_the_structures_mesh": -0.17, "parting_Si2–F3_Å": 1.75, "bonded": "Si to 5 Mo; F to 1 Mo"}, "top": {"eV_against_the_top_on_the_structures_mesh": 0.0, "parting_Si2–F3_Å": 2.21, "bonded": "Si to 5 Mo; F to 1 Mo"}, "after": {"eV_against_the_top_on_the_structures_mesh": -0.96, "parting_Si2–F3_Å": 3.48, "bonded": "Si to 6 Mo; F to 2 Mo"}}, "at_the_top": {"bonds_to_the_slab_Å": {"Si2–Mo(s)": [2.5, 2.51, 2.87, 2.91, 2.97], "F3–Mo(s)": [2.01]}, "own_bonds_Å": {"F1–Si2": 1.62, "Si2–F3": 2.21}, "bader_charge_e": -0.84, "bader_charges_e": {"F1": -0.86, "Si2": 0.75, "F3": -0.72}, "work_function_eV": {"clean": 4.45, "with_it": 4.92}, "d_band_centre_of_the_bonded_atoms_when_clean_eV": -0.21, "largest_move_of_a_slab_atom_Å": 0.15, "wavenumbers_cm-1": "172i 65 85 142 194 226 263 471 800", "structure_Å": "F1 0.00 0.00 2.21; Si2 0.34 -0.67 0.77; F3 -0.19 -2.48 1.91; Mo(s) 1.32 -2.46 -1.39; Mo(s) -0.71 -0.58 -1.50; Mo(s) 0.28 1.84 -0.71; Mo(s) 2.29 -0.05 -0.69; Mo(s) -0.62 -3.29 0.11"}}, "notes": ["No barrier was sought between the gas and its adsorbed state."], "run_times": ["a search for a fragment's poses with the learned potential PET-MAD (69 atoms): 339 s on 16 vCPUs (Intel Xeon).", "a search for a step's saddles with the learned potential PET-MAD (69 atoms): 437 s on 16 vCPUs (Intel Xeon).", "rev-vdW-DF2 search for a saddle and its ends in our DFT code, with the learned potential PET-MAD choosing the steps, 2 runs (69 atoms): 615 to 684 s each on 16 vCPUs (AMD EPYC, Intel Xeon).", "rev-vdW-DF2 relaxation of a slab in our DFT code (66 atoms): 29 s on 16 vCPUs (AMD EPYC).", "rev-vdW-DF2 single point on a slab in our DFT code, with a search for lower electronic states, 3 runs (66 to 69 atoms): 16 to 347 s each on 16 vCPUs (AMD EPYC).", "r²SCAN+rVV10 single point on a slab in our DFT code, with a search for lower electronic states, 2 runs (66 to 69 atoms): 117 to 197 s each on 16 vCPUs (AMD EPYC).", "optB88-vdW single point on a slab in our DFT code, with a search for lower electronic states, 2 runs (66 to 69 atoms): 36 to 61 s each on 16 vCPUs (AMD EPYC).", "RPBE single point on a slab in our DFT code, with a search for lower electronic states, 2 runs (66 to 69 atoms): 34 to 45 s each on 16 vCPUs (AMD EPYC).", "searches for saddles and their ends with a learned potential, and not DFT (69 atoms): 13 s on one shared H100.", "rev-vdW-DF2 force constants of an adsorbate by finite differences in our DFT code (69 atoms): 688 s on 16 vCPUs (Intel Xeon)."]}